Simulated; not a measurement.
{"material": "Tl(0001) on SnO₂(110) (rutile structure)", "family": "metal films on oxides and halides", "design": {"metal": "Tl(0001)", "substrate": "SnO2(110)"}, "interface": "Tl(0001) on SnO₂(110) (rutile structure)", "metal_structure": "hcp", "model": "A clean film on a clean face, at 0 K. It is strained to a common cell with at least six of its atoms to a layer, and never to a smaller one or a multiple of that, even where the two lattices match, so it usually meets the face at many different sites. The work of adhesion is the work to part them, or twice the metal's surface energy if that is less. The contact angle follows from it by the Young–Dupré equation.", "method": "r²SCAN+rVV10 with PAW at 450 eV, in the DFT code. The learned potential PET-MAD searched for the face's reconstruction and the film's placing, and DFT relaxed the lowest that it found, with the ceramic's lower half held and the film's outer layers rigid. There is no dipole correction. Each material's crystal and surface energy, and an insulator's band edges, were calculated once beforehand, and aren't among this design's timed runs.", "check_against_measurements": {"summary": "The work of adhesion was compared with published wetting, mostly read at second hand (Harding 1970, Ogino 1973, Li 1992, Gladkikh 2015, and others). Nearly all is of liquid drops, whose works were divided by 0.78, the median ratio of the liquids' measured tensions to the calculated surface energies. On 46 pairs, changes were 0.73 J/m² off, against 0.84 for predicting none, but changes of substrate alone were no better than predicting none, and Fe, Co and Ni on silica came out about 1 J/m² too low. So the least change is supported only for a change of metal. A single contact angle, fitted to all pairs, does better, at 0.60. Pairs that reacted in the laboratory were left out, though some are allowed here, such as Ti on MgO. The angle was not scored, and the height and the barrier are unchecked. Three pairs that were found later, on Y₂O₃ and BaTiO₃, were missed by 0.4 to 0.6 J/m², and leave those figures nearly as they are. Only 16 of the listed crystals were compared, so the rest are unchecked, as are films of Sb, Bi and compounds.", "properties": {"work of adhesion": {"bar": "missed, with an error in a change of 0.73 J/m² where at most 0.45 was allowed, and 73% of signs right where 80% were needed", "least_change_taken_as_resolved": "0.8 J/m²"}}, "failed": {"a work of adhesion's change between two substrates": "an error in a change of 0.68 J/m², against a bar of 0.45 and 0.60 for predicting no change"}}, "warnings": ["A barrier below about 1 eV may be no barrier at all, since r²SCAN's Fermi level stops near its own conduction edge, which lies up to 0.8 eV below HSE06's."], "caution": "Some of these results are doubtful; see the notes after them.", "work_of_adhesion_J_per_m2": 0.94, "work_to_part_J_per_m2": 1.03, "work_to_part_before_sides_relax_J_per_m2": 1.4, "work_to_part_by_PET_MAD_J_per_m2": 0.72, "given_back_as_sides_relax_J_per_m2": {"film": 0.1, "ceramic": 0.27}, "contact_angle_degrees": 0, "metal_surface_energy_J_per_m2": 0.47, "ceramic_surface_energy_mean_of_both_faces_J_per_m2": 1.61, "first_layer_above_highest_ceramic_atom_angstrom": 1.9, "first_layer_to_nearest_ceramic_atom": {"Tl–O": {"least_angstrom": 2.39, "mean_angstrom": 2.69, "film_atoms": 12, "film_atoms_near_the_least": 8, "near_means_within_angstrom": 0.35}, "Tl–Sn": {"least_angstrom": 3.09, "mean_angstrom": 3.56, "film_atoms": 12, "film_atoms_near_the_least": 3, "near_means_within_angstrom": 0.35}}, "in_the_top_angstrom_of_a_cell_of_the_bare_face": "1 O", "area_angstrom2": 128.8, "film_principal_strains": [0.0436, -0.0247], "angle_as_laid_between_film_shortest_in_plane_bond_and_face_shortest_repeat_degrees": 17.9, "k_mesh": [3, 2, 1], "electron_barrier_with_HSE06_edges_eV": -0.46, "ceramic_HSE06_gap_on_its_mesh_eV": 2.92, "barrier_range_over_the_middle_atoms_eV": 0.81, "barrier_definition": "The bulk's HSE06 conduction edge, lined up on the electrostatic potential at the slab's middle atoms, less the slab's r²SCAN+rVV10 Fermi level. The range is the span of those atoms' line-ups. That span is between single sites of a thin, relaxed slab, and isn't the mean's error. In 173 test designs the innermost atoms alone moved the mean by at most about 0.25 eV.", "bulk_HSE06_and_r2SCAN_edges_seconds_on_16_CPUs": 33, "structure_relaxed_by_PET_MAD": {"cell_angstrom": [[0.0, -9.592, 0.0], [13.424, -3.197, 0.0], [0.0, 0.0, 30.907]], "elements": ["O", "O", "O", "O", "O", "O", "Sn", "Sn", "Sn", "Sn", "Sn", "Sn", "Sn", "Sn", "Sn", "Sn", "Sn", "Sn", "O", "O", "O", "O", "O", "O", "O", "O", "O", "O", "O", "O", "O", "O", "O", "O", "O", "O", "O", "O", "O", "O", "O", "O", "Sn", "Sn", "Sn", "Sn", "Sn", "Sn", "Sn", "Sn", "Sn", "Sn", "Sn", "Sn", "O", "O", "O", "O", "O", "O", "O", "O", "O", "O", "O", "O", "O", "O", "O", "O", "O", "O", "O", "O", "O", "O", "O", "O", "Sn", "Sn", "Sn", "Sn", "Sn", "Sn", "Sn", "Sn", "Sn", "Sn", "Sn", "Sn", "O", "O", "O", "O", "O", "O", "O", "O", "O", "O", "O", "O", "O", "O", "O", "O", "O", "O", "Tl", "Tl", "Tl", "Tl", "Tl", "Tl", "Tl", "Tl", "Tl", "Tl", "Tl", "Tl", "Tl", "Tl", "Tl", "Tl", "Tl", "Tl", "Tl", "Tl", "Tl", "Tl", "Tl", "Tl", "Tl", "Tl", "Tl", "Tl", "Tl", "Tl", "Tl", "Tl", "Tl", "Tl", "Tl", "Tl", "Tl", "Tl", "Tl", "Tl", "Tl", "Tl", "Tl", "Tl", "Tl", "Tl", "Tl", "Tl"], "positions_angstrom": [[3.355, -9.592, 5.5], [3.355, -6.395, 5.5], [10.067, -9.592, 5.5], [3.355, -3.197, 5.5], [10.067, -6.395, 5.5], [10.067, -3.197, 5.5], [6.712, -9.592, 6.886], [6.712, -6.395, 6.886], [13.423, -9.592, 6.886], [6.712, -3.198, 6.886], [13.423, -6.395, 6.886], [13.423, -3.198, 6.886], [3.356, -7.994, 6.672], [3.356, -4.796, 6.672], [10.068, -7.994, 6.672], [3.356, -1.599, 6.672], [10.068, -4.796, 6.672], [10.068, -11.191, 6.672], [1.244, -7.994, 6.657], [1.244, -4.796, 6.657], [7.956, -7.994, 6.657], [1.244, -1.599, 6.657], [7.956, -4.796, 6.657], [7.956, -11.191, 6.657], [5.467, -7.994, 6.657], [5.467, -4.796, 6.657], [12.179, -7.994, 6.657], [5.467, -1.599, 6.657], [12.179, -4.796, 6.657], [12.179, -11.191, 6.657], [3.356, -9.592, 8.12], [3.356, -6.395, 8.12], [10.068, -9.592, 8.12], [3.356, -3.198, 8.12], [10.068, -6.395, 8.12], [10.068, -3.198, 8.12], [6.712, -9.592, 8.879], [6.712, -6.395, 8.879], [13.423, -9.592, 8.879], [6.712, -3.197, 8.879], [13.423, -6.395, 8.879], [13.423, -3.197, 8.879], [3.356, -9.592, 10.178], [3.356, -6.395, 10.178], [10.068, -9.592, 10.178], [3.356, -3.197, 10.178], [10.068, -6.395, 10.178], [10.068, -3.197, 10.178], [6.712, -7.994, 10.178], [6.712, -4.796, 10.178], [0.0, -4.796, 10.178], [6.712, -1.599, 10.178], [0.0, -1.599, 10.178], [0.0, -7.994, 10.178], [4.66, -7.994, 10.178], [4.66, -4.796, 10.178], [11.371, -7.994, 10.178], [4.66, -1.599, 10.178], [11.371, -4.796, 10.178], [11.371, -11.191, 10.178], [2.052, -7.994, 10.178], [2.052, -4.796, 10.178], [8.764, -7.994, 10.178], [2.052, -1.599, 10.178], [8.764, -4.796, 10.178], [8.764, -11.191, 10.178], [6.718, -9.576, 11.476], [6.717, -6.415, 11.467], [-0.001, -6.41, 11.492], [6.717, -3.194, 11.574], [0.003, -3.194, 11.549], [0.004, 0.012, 11.471], [3.354, -9.573, 12.271], [3.344, -6.427, 12.261], [10.057, -9.579, 12.265], [3.361, -3.196, 12.26], [10.065, -6.398, 12.264], [10.052, -3.174, 12.264], [6.725, -9.576, 13.453], [6.725, -6.41, 13.441], [13.447, -9.594, 13.49], [6.698, -3.202, 13.698], [13.405, -6.386, 13.631], [13.433, -3.184, 13.45], [3.365, -8.001, 13.629], [3.357, -4.816, 13.585], [10.08, -7.982, 13.618], [3.358, -1.594, 13.592], [10.067, -4.781, 13.591], [10.071, -11.17, 13.598], [1.278, -8.009, 13.725], [1.293, -4.821, 13.681], [7.987, -7.987, 13.755], [1.289, -1.541, 13.701], [8.009, -4.885, 13.7], [8.001, -11.106, 13.731], [5.459, -7.995, 13.766], [5.412, -4.908, 13.632], [12.142, -8.054, 13.659], [5.419, -1.497, 13.681], [12.13, -4.708, 13.635], [12.162, -11.19, 13.745], [3.353, -9.598, 14.934], [3.32, -6.408, 14.898], [10.067, -9.581, 14.912], [3.423, -3.207, 14.86], [10.162, -6.372, 14.899], [10.029, -3.172, 14.909], [2.719, -3.381, 17.14], [1.653, -9.616, 16.863], [0.77, -6.266, 16.94], [6.064, -3.947, 16.683], [4.986, -10.181, 16.888], [4.149, -6.62, 17.136], [9.438, -5.324, 17.024], [8.411, -11.209, 16.816], [7.308, -7.788, 17.117], [12.843, -6.082, 16.715], [11.686, -12.299, 16.821], [10.838, -8.786, 17.09], [3.055, -5.298, 19.978], [1.976, -1.745, 19.918], [0.842, -7.955, 19.872], [6.491, -6.006, 19.874], [5.339, -2.665, 19.768], [4.226, -8.725, 19.859], [9.803, -7.047, 19.945], [8.706, -3.439, 19.865], [7.565, -9.598, 19.935], [13.189, -7.712, 19.822], [12.06, -4.444, 19.741], [10.972, -10.534, 19.886], [3.301, -3.358, 22.648], [2.182, -9.487, 22.648], [1.064, -6.023, 22.648], [6.657, -4.158, 22.648], [5.538, -10.286, 22.648], [4.419, -6.822, 22.648], [10.012, -4.957, 22.648], [8.894, -11.085, 22.648], [7.775, -7.621, 22.648], [13.368, -5.756, 22.648], [12.25, -11.885, 22.648], [11.131, -8.421, 22.648], [2.928, -5.401, 25.407], [1.809, -1.937, 25.407], [0.691, -8.066, 25.407], [6.284, -6.2, 25.407], [5.165, -2.736, 25.407], [4.046, -8.865, 25.407], [9.64, -7.0, 25.407], [8.521, -3.536, 25.407], [7.402, -9.664, 25.407], [12.996, -7.799, 25.407], [11.877, -4.335, 25.407], [10.758, -10.464, 25.407]]}, "structure_relaxed_by_DFT": {"cell_angstrom": [[0.0, -9.592, 0.0], [13.424, -3.197, 0.0], [0.0, 0.0, 30.907]], "elements": ["O", "O", "O", "O", "O", "O", "Sn", "Sn", "Sn", "Sn", "Sn", "Sn", "Sn", "Sn", "Sn", "Sn", "Sn", "Sn", "O", "O", "O", "O", "O", "O", "O", "O", "O", "O", "O", "O", "O", "O", "O", "O", "O", "O", "O", "O", "O", "O", "O", "O", "Sn", "Sn", "Sn", "Sn", "Sn", "Sn", "Sn", "Sn", "Sn", "Sn", "Sn", "Sn", "O", "O", "O", "O", "O", "O", "O", "O", "O", "O", "O", "O", "O", "O", "O", "O", "O", "O", "O", "O", "O", "O", "O", "O", "Sn", "Sn", "Sn", "Sn", "Sn", "Sn", "Sn", "Sn", "Sn", "Sn", "Sn", "Sn", "O", "O", "O", "O", "O", "O", "O", "O", "O", "O", "O", "O", "O", "O", "O", "O", "O", "O", "Tl", "Tl", "Tl", "Tl", "Tl", "Tl", "Tl", "Tl", "Tl", "Tl", "Tl", "Tl", "Tl", "Tl", "Tl", "Tl", "Tl", "Tl", "Tl", "Tl", "Tl", "Tl", "Tl", "Tl", "Tl", "Tl", "Tl", "Tl", "Tl", "Tl", "Tl", "Tl", "Tl", "Tl", "Tl", "Tl", "Tl", "Tl", "Tl", "Tl", "Tl", "Tl", "Tl", "Tl", "Tl", "Tl", "Tl", "Tl"], "positions_angstrom": [[3.355, -9.592, 5.5], [3.355, -6.395, 5.5], [10.067, -9.592, 5.5], [3.355, -3.197, 5.5], [10.067, -6.395, 5.5], [10.067, -3.197, 5.5], [6.712, -9.592, 6.886], [6.712, -6.395, 6.886], [13.423, -9.592, 6.886], [6.712, -3.198, 6.886], [13.423, -6.395, 6.886], [13.423, -3.198, 6.886], [3.356, -7.994, 6.672], [3.356, -4.796, 6.672], [10.068, -7.994, 6.672], [3.356, -1.599, 6.672], [10.068, -4.796, 6.672], [10.068, -11.191, 6.672], [1.244, -7.994, 6.657], [1.244, -4.796, 6.657], [7.956, -7.994, 6.657], [1.244, -1.599, 6.657], [7.956, -4.796, 6.657], [7.956, -11.191, 6.657], [5.467, -7.994, 6.657], [5.467, -4.796, 6.657], [12.179, -7.994, 6.657], [5.467, -1.599, 6.657], [12.179, -4.796, 6.657], [12.179, -11.191, 6.657], [3.356, -9.592, 8.12], [3.356, -6.395, 8.12], [10.068, -9.592, 8.12], [3.356, -3.198, 8.12], [10.068, -6.395, 8.12], [10.068, -3.198, 8.12], [6.712, -9.592, 8.879], [6.712, -6.395, 8.879], [13.423, -9.592, 8.879], [6.712, -3.197, 8.879], [13.423, -6.395, 8.879], [13.423, -3.197, 8.879], [3.356, -9.592, 10.178], [3.356, -6.395, 10.178], [10.068, -9.592, 10.178], [3.356, -3.197, 10.178], [10.068, -6.395, 10.178], [10.068, -3.197, 10.178], [6.712, -7.994, 10.178], [6.712, -4.796, 10.178], [0.0, -4.796, 10.178], [6.712, -1.599, 10.178], [0.0, -1.599, 10.178], [0.0, -7.994, 10.178], [4.66, -7.994, 10.178], [4.66, -4.796, 10.178], [11.371, -7.994, 10.178], [4.66, -1.599, 10.178], [11.371, -4.796, 10.178], [11.371, -11.191, 10.178], [2.052, -7.994, 10.178], [2.052, -4.796, 10.178], [8.764, -7.994, 10.178], [2.052, -1.599, 10.178], [8.764, -4.796, 10.178], [8.764, -11.191, 10.178], [6.725, -9.576, 11.485], [6.724, -6.407, 11.466], [0.009, -6.404, 11.511], [6.722, -3.2, 11.535], [0.007, -3.182, 11.491], [0.01, -0.002, 11.46], [3.388, -9.592, 12.238], [3.385, -6.419, 12.233], [10.041, -9.573, 12.237], [3.394, -3.19, 12.231], [10.039, -6.388, 12.237], [10.036, -3.186, 12.236], [6.734, -9.579, 13.491], [6.734, -6.401, 13.455], [13.455, -9.585, 13.58], [6.715, -3.199, 13.624], [13.431, -6.386, 13.534], [13.439, -3.197, 13.457], [3.37, -8.006, 13.578], [3.37, -4.807, 13.555], [10.098, -7.97, 13.592], [3.378, -1.602, 13.573], [10.078, -4.781, 13.57], [10.085, -11.17, 13.56], [1.319, -8.053, 13.597], [1.333, -4.75, 13.55], [8.014, -7.974, 13.722], [1.314, -1.572, 13.667], [8.02, -4.858, 13.686], [8.022, -11.139, 13.692], [5.449, -7.976, 13.714], [5.421, -4.882, 13.628], [12.137, -7.988, 13.554], [5.433, -1.536, 13.63], [12.138, -4.748, 13.568], [12.142, -11.219, 13.628], [3.399, -9.6, 14.89], [3.272, -6.41, 14.866], [10.094, -9.574, 14.874], [3.46, -3.21, 14.851], [10.18, -6.36, 14.885], [10.068, -3.172, 14.878], [2.512, -3.389, 17.04], [1.803, -9.622, 16.813], [1.086, -6.326, 16.482], [5.949, -3.912, 16.597], [5.179, -10.16, 16.751], [4.454, -6.736, 17.004], [9.367, -5.217, 17.014], [8.587, -11.345, 16.788], [7.709, -7.942, 16.864], [12.556, -6.082, 16.513], [11.908, -12.322, 16.637], [11.158, -8.95, 16.978], [2.984, -5.411, 19.678], [1.687, -1.756, 19.714], [0.612, -7.918, 19.561], [6.45, -6.179, 19.636], [5.078, -2.744, 19.545], [4.01, -8.839, 19.609], [9.746, -7.191, 19.661], [8.442, -3.527, 19.713], [7.359, -9.694, 19.665], [13.127, -7.781, 19.577], [11.833, -4.478, 19.531], [10.727, -10.668, 19.632], [3.221, -3.389, 22.28], [2.103, -9.517, 22.28], [0.984, -6.053, 22.28], [6.577, -4.188, 22.28], [5.459, -10.317, 22.28], [4.34, -6.853, 22.28], [9.933, -4.988, 22.28], [8.815, -11.116, 22.28], [7.696, -7.652, 22.28], [13.289, -5.787, 22.28], [12.17, -11.915, 22.28], [11.052, -8.451, 22.28], [2.848, -5.432, 25.038], [1.73, -1.968, 25.038], [0.611, -8.096, 25.038], [6.204, -6.231, 25.038], [5.086, -2.767, 25.038], [3.967, -8.896, 25.038], [9.56, -7.03, 25.038], [8.442, -3.566, 25.038], [7.323, -9.695, 25.038], [12.916, -7.83, 25.038], [11.798, -4.366, 25.038], [10.679, -10.494, 25.038]]}, "work_of_adhesion_is_capped": "The calculated work to part is larger than the metal's own work of cohesion, so the work of adhesion is the latter. The work to part is the interface's, and a margin of under about 0.1 J/m² doesn't settle which would break first.", "notes_on_the_results": {"known_limit": "The size of a negative barrier is unsure. Such a value says only that this method finds no barrier, with r²SCAN+rVV10's Fermi level above even HSE06's bulk conduction edge. Electrons can then enter the ceramic and bend its bands over 1 to 3 nm, so the value depends on the depth at which it's read, which here is the middle of a thin slab. On TiO₂ and titanates, and less so on NaTaO₃ and WO₃, a negative value may come more from the line-up than from bending, as it depends on which atoms place the edge. Which atoms place the edge correctly wasn't established."}, "run_times": ["search of a film's placings with PET-MAD (156 atoms): 87 s on 16 vCPUs (AMD EPYC).", "r²SCAN+rVV10 relaxation of a slab, 5 runs (48 to 156 atoms): 73 to 1,223 s each on 16 vCPUs (AMD EPYC, Intel Xeon).", "r²SCAN+rVV10 levels of a slab (156 atoms): 106 s on 16 vCPUs (AMD EPYC)."]}